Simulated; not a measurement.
{"series": "C as an interstitial at the interfaces of RuAl (CsCl type)", "what_changes": "the other material or the faces that meet", "about": "These values are gathered from the members' own records, and the series may have further members that aren't given here. A pair of members is compared in the methods that have both. The methods disagree on it if two put it in opposite orders, each by more than any stated margin, and it's otherwise too close to tell if one is within that margin. Signs are counted likewise. A percentage is null where the mean size is within the margin. Agreement between methods doesn't show that they're right.", "quantities": [{"quantity": "segregation energy, in eV: the guest's lowest form at the interface less its lowest in the bulk, so negative where it's bound", "methods_and_checks": [{"for": ["coincidence interface of RuAl(110) with N-terminated TiN(111)", "coincidence interface of RuAl(110) with Si-terminated 3C-SiC(111)", "coincidence interface of RuAl(110) with Ti-terminated TiN(111)", "coincidence interface of RuAl(110) with Ti(0001)", "coincidence interface of RuAl(110) with Ta-terminated WC-type TaN(0001)", "metastable form of the coincidence interface of RuAl(110) with O-terminated α-quartz SiO2(0001)", "coincidence interface of RuAl(110) with O-terminated α-quartz SiO2(0001)"], "about": "r²SCAN relaxations, from a learned potential's search, with the other methods as single points on those structures, scaled to their own lattices. They're at 0 K, with one guest in a small periodic cell. A guest is kept to its named sort of site, in the bulk too, though it may prefer another. In our tests on 6 cases at interfaces, twice the area moved the lowest segregation energy by 0.04 eV on average (8% of the mean size, and at most 0.11 eV), and the change in the work of separation by 0.07 eV on average (8% of the mean size, and at most 0.18 eV). Harder searches on other potentials found a form over 0.05 eV lower, in the bulk or at the interface, in none of 20 random cases, and on the faces in 4 of 20. None of those tests had a compound wire or SiO2. An added guest in a conducting compound has many forms. Too few measurements could be compared to pass or fail our segregation energies at interfaces. Against the only one, a loosely measured enthalpy at Al's interface with Al₂O₃, r²SCAN bound the guest too weakly, by 57% of the measured size."}, {"for": ["coincidence interface of RuAl(110) with hcp Co(0001)"], "about": "A guest is kept to its named sort of site, in the bulk too, though it may prefer another. In our tests on 6 cases at interfaces, twice the area moved the lowest segregation energy by 0.04 eV on average (8% of the mean size, and at most 0.11 eV), and the change in the work of separation by 0.07 eV on average (8% of the mean size, and at most 0.18 eV). Harder searches on other potentials found a form over 0.05 eV lower, in the bulk or at the interface, in none of 20 random cases, and on the faces in 4 of 20. None of those tests had a compound wire or SiO2. An added guest in a conducting compound has many forms. Too few measurements could be compared to pass or fail our segregation energies at interfaces. Against the only one, a loosely measured enthalpy at Al's interface with Al₂O₃, r²SCAN bound the guest too weakly, by 57% of the measured size."}], "members": [{"member": "coincidence interface of RuAl(110) with N-terminated TiN(111)", "r²SCAN": -0.27, "PBEsol": -0.33, "RPBE": -0.28}, {"member": "coincidence interface of RuAl(110) with Si-terminated 3C-SiC(111)", "note": "In r²SCAN, at the interface, the cell without the guest is magnetic, which may be an artefact.", "r²SCAN": -0.17, "PBEsol": -0.07, "RPBE": -0.1}, {"member": "coincidence interface of RuAl(110) with hcp Co(0001)"}, {"member": "coincidence interface of RuAl(110) with Ti-terminated TiN(111)", "r²SCAN": -1.73, "PBEsol": -1.72, "RPBE": -1.63}, {"member": "coincidence interface of RuAl(110) with Ti(0001)", "r²SCAN": -1.59, "PBEsol": -1.64, "RPBE": -1.51}, {"member": "coincidence interface of RuAl(110) with Ta-terminated WC-type TaN(0001)", "r²SCAN": -1.26, "PBEsol": -1.29, "RPBE": -1.23}, {"member": "metastable form of the coincidence interface of RuAl(110) with O-terminated α-quartz SiO2(0001)", "note": "The clean interface is only metastable. In r²SCAN and RPBE, at the interface, the cell without the guest is magnetic, which may be an artefact.", "r²SCAN": -1.14, "PBEsol": -0.91, "RPBE": -0.98}, {"member": "coincidence interface of RuAl(110) with O-terminated α-quartz SiO2(0001)", "note": "In r²SCAN, at the interface, the final single point has forces of up to 0.26 eV/Å, so the form may lie somewhat lower. In r²SCAN and RPBE, at the interface, the cell without the guest is magnetic, which may be an artefact.", "r²SCAN": -0.79, "PBEsol": -0.56, "RPBE": -0.62}]}, {"quantity": "change in the ideal work of separation, in eV for each guest, when the interface is parted into two free faces, with the guest on the face of the wire", "methods_and_checks": [{"for": ["coincidence interface of RuAl(110) with N-terminated TiN(111)", "coincidence interface of RuAl(110) with Si-terminated 3C-SiC(111)", "coincidence interface of RuAl(110) with Ti-terminated TiN(111)", "coincidence interface of RuAl(110) with Ti(0001)", "coincidence interface of RuAl(110) with Ta-terminated WC-type TaN(0001)", "metastable form of the coincidence interface of RuAl(110) with O-terminated α-quartz SiO2(0001)", "coincidence interface of RuAl(110) with O-terminated α-quartz SiO2(0001)"], "about": "r²SCAN relaxations, from a learned potential's search, with the other methods as single points on those structures, scaled to their own lattices. They're at 0 K, with one guest in a small periodic cell. A guest is kept to its named sort of site, in the bulk too, though it may prefer another. In our tests on 6 cases at interfaces, twice the area moved the lowest segregation energy by 0.04 eV on average (8% of the mean size, and at most 0.11 eV), and the change in the work of separation by 0.07 eV on average (8% of the mean size, and at most 0.18 eV). Harder searches on other potentials found a form over 0.05 eV lower, in the bulk or at the interface, in none of 20 random cases, and on the faces in 4 of 20. None of those tests had a compound wire or SiO2. An added guest in a conducting compound has many forms. This sort missed its lab check, of the sign of a guest's effect on adhesion. With the guest in the lowest form that counted on either face, r²SCAN (in some cases r²SCAN+rVV10) had the right sign in 12 of 13 cases where it lowers a measured adhesion, and in 6 of 11 where it raises one (3 of 11 before we found values on oxides' faces unsound, and stopped counting them). With the guest kept on the wire's face those were 9 of 13 and 9 of 11. Most of the measurements are loose, and a bare face can be far more reactive than a real one."}, {"for": ["coincidence interface of RuAl(110) with hcp Co(0001)"], "about": "A guest is kept to its named sort of site, in the bulk too, though it may prefer another. In our tests on 6 cases at interfaces, twice the area moved the lowest segregation energy by 0.04 eV on average (8% of the mean size, and at most 0.11 eV), and the change in the work of separation by 0.07 eV on average (8% of the mean size, and at most 0.18 eV). Harder searches on other potentials found a form over 0.05 eV lower, in the bulk or at the interface, in none of 20 random cases, and on the faces in 4 of 20. None of those tests had a compound wire or SiO2. An added guest in a conducting compound has many forms. This sort missed its lab check, of the sign of a guest's effect on adhesion. With the guest in the lowest form that counted on either face, r²SCAN (in some cases r²SCAN+rVV10) had the right sign in 12 of 13 cases where it lowers a measured adhesion, and in 6 of 11 where it raises one (3 of 11 before we found values on oxides' faces unsound, and stopped counting them). With the guest kept on the wire's face those were 9 of 13 and 9 of 11. Most of the measurements are loose, and a bare face can be far more reactive than a real one."}], "members": [{"member": "coincidence interface of RuAl(110) with N-terminated TiN(111)", "note": "In r²SCAN, on the faces, the cell without the guest is magnetic, which may be an artefact.", "r²SCAN": -0.77, "PBEsol": -0.68, "RPBE": -0.77}, {"member": "coincidence interface of RuAl(110) with Si-terminated 3C-SiC(111)", "note": "In r²SCAN, at the interface, the cell without the guest is magnetic, which may be an artefact. In r²SCAN, PBEsol and RPBE, on the faces, the cell without the guest is magnetic, and the guest can change its moments. ", "r²SCAN": -0.87, "PBEsol": -0.93, "RPBE": -0.96}, {"member": "coincidence interface of RuAl(110) with hcp Co(0001)"}, {"member": "coincidence interface of RuAl(110) with Ti-terminated TiN(111)", "note": "In r²SCAN, PBEsol and RPBE, on the faces, the cell without the guest is magnetic, and the guest can change its moments. The clean RuAl parts more easily within itself, so this isn't where the joint would break, and its own atoms may also gain by staying on the other face.", "r²SCAN": 0.68, "PBEsol": 0.71, "RPBE": 0.57}, {"member": "coincidence interface of RuAl(110) with Ti(0001)", "note": "A form on the faces that relaxed about 1.1 eV lower isn't counted, since in it the guest has sunk into the other material, or displaced one of its atoms. In r²SCAN, PBEsol and RPBE, on the faces, the cell without the guest is magnetic, and the guest can change its moments. The clean RuAl parts more easily within itself, so this isn't where the joint would break, and its own atoms may also gain by staying on the other face.", "r²SCAN": 0.54, "PBEsol": 0.64, "RPBE": 0.45}, {"member": "coincidence interface of RuAl(110) with Ta-terminated WC-type TaN(0001)", "note": "A form on the faces that relaxed about 0.8 eV lower isn't counted, since in it the guest has sunk into the other material, or displaced one of its atoms. In r²SCAN, on the faces, the cell without the guest is magnetic, which may be an artefact. The clean RuAl parts more easily within itself, so this isn't where the joint would break, and its own atoms may also gain by staying on the other face.", "r²SCAN": 0.21, "PBEsol": 0.29, "RPBE": 0.17}, {"member": "metastable form of the coincidence interface of RuAl(110) with O-terminated α-quartz SiO2(0001)", "note": "The clean interface is only metastable. In r²SCAN and RPBE, at the interface, the cell without the guest is magnetic, which may be an artefact. In r²SCAN, PBEsol and RPBE, on the faces, the cell without the guest is magnetic, and the guest can change its moments. The clean RuAl parts more easily within itself, so this isn't where the joint would break, and its own atoms may also gain by staying on the other face. So its faces are metastable, and the value of a guest that disturbs them is unsure by up to about 2.1 eV. The bare oxygen-rich face is far more reactive than a real one, and the lowest way of pairing its oxygens wasn't searched for.", "r²SCAN": -0.17, "PBEsol": -0.34, "RPBE": -0.26}, {"member": "coincidence interface of RuAl(110) with O-terminated α-quartz SiO2(0001)", "note": "In r²SCAN, at the interface, the final single point has forces of up to 0.26 eV/Å, so the form may lie somewhat lower. In r²SCAN and RPBE, at the interface, the cell without the guest is magnetic, which may be an artefact. In r²SCAN and RPBE, on the faces, the cell without the guest is magnetic, which may be an artefact. The clean RuAl parts more easily within itself, so this isn't where the joint would break, and its own atoms may also gain by staying on the other face. So its faces are metastable, and the value of a guest that disturbs them is unsure by up to about 1.3 eV. The bare oxygen-rich face is far more reactive than a real one, and the lowest way of pairing its oxygens wasn't searched for.", "r²SCAN": -0.17, "PBEsol": -0.35, "RPBE": -0.31}]}, {"quantity": "change in the ideal work of separation, in eV for each guest, when the interface is parted into two free faces, with the guest on the face of the other material", "methods_and_checks": [{"for": ["coincidence interface of RuAl(110) with N-terminated TiN(111)", "coincidence interface of RuAl(110) with Si-terminated 3C-SiC(111)", "coincidence interface of RuAl(110) with Ti-terminated TiN(111)", "coincidence interface of RuAl(110) with Ti(0001)", "coincidence interface of RuAl(110) with Ta-terminated WC-type TaN(0001)"], "about": "r²SCAN relaxations, from a learned potential's search, with the other methods as single points on those structures, scaled to their own lattices. They're at 0 K, with one guest in a small periodic cell. A guest is kept to its named sort of site, in the bulk too, though it may prefer another. In our tests on 6 cases at interfaces, twice the area moved the lowest segregation energy by 0.04 eV on average (8% of the mean size, and at most 0.11 eV), and the change in the work of separation by 0.07 eV on average (8% of the mean size, and at most 0.18 eV). Harder searches on other potentials found a form over 0.05 eV lower, in the bulk or at the interface, in none of 20 random cases, and on the faces in 4 of 20. None of those tests had a compound wire or SiO2. An added guest in a conducting compound has many forms. This sort missed its lab check, of the sign of a guest's effect on adhesion. With the guest in the lowest form that counted on either face, r²SCAN (in some cases r²SCAN+rVV10) had the right sign in 12 of 13 cases where it lowers a measured adhesion, and in 6 of 11 where it raises one (3 of 11 before we found values on oxides' faces unsound, and stopped counting them). With the guest kept on the wire's face those were 9 of 13 and 9 of 11. Most of the measurements are loose, and a bare face can be far more reactive than a real one."}, {"for": ["coincidence interface of RuAl(110) with hcp Co(0001)"], "about": "A guest is kept to its named sort of site, in the bulk too, though it may prefer another. In our tests on 6 cases at interfaces, twice the area moved the lowest segregation energy by 0.04 eV on average (8% of the mean size, and at most 0.11 eV), and the change in the work of separation by 0.07 eV on average (8% of the mean size, and at most 0.18 eV). Harder searches on other potentials found a form over 0.05 eV lower, in the bulk or at the interface, in none of 20 random cases, and on the faces in 4 of 20. None of those tests had a compound wire or SiO2. An added guest in a conducting compound has many forms. This sort missed its lab check, of the sign of a guest's effect on adhesion. With the guest in the lowest form that counted on either face, r²SCAN (in some cases r²SCAN+rVV10) had the right sign in 12 of 13 cases where it lowers a measured adhesion, and in 6 of 11 where it raises one (3 of 11 before we found values on oxides' faces unsound, and stopped counting them). With the guest kept on the wire's face those were 9 of 13 and 9 of 11. Most of the measurements are loose, and a bare face can be far more reactive than a real one."}], "members": [{"member": "coincidence interface of RuAl(110) with N-terminated TiN(111)", "note": "In r²SCAN, on the faces, the cell without the guest is magnetic, which may be an artefact.", "r²SCAN": -0.22, "PBEsol": -1.09, "RPBE": -0.38}, {"member": "coincidence interface of RuAl(110) with Si-terminated 3C-SiC(111)", "note": "In r²SCAN, at the interface, the cell without the guest is magnetic, which may be an artefact. In r²SCAN, PBEsol and RPBE, on the faces, the cell without the guest is magnetic, and the guest can change its moments. ", "r²SCAN": -0.67, "PBEsol": -0.85, "RPBE": -0.76}, {"member": "coincidence interface of RuAl(110) with hcp Co(0001)"}, {"member": "coincidence interface of RuAl(110) with Ti-terminated TiN(111)", "note": "In r²SCAN, PBEsol and RPBE, on the faces, the cell without the guest is magnetic, and the guest can change its moments. The clean RuAl parts more easily within itself, so this isn't where the joint would break, and its own atoms may also gain by staying on the other face.", "r²SCAN": 0.59, "PBEsol": 0.76, "RPBE": 0.48}, {"member": "coincidence interface of RuAl(110) with Ti(0001)", "note": "A form on the faces that relaxed about 1.1 eV lower isn't counted, since in it the guest has sunk into the other material, or displaced one of its atoms. In r²SCAN, PBEsol and RPBE, on the faces, the cell without the guest is magnetic, and the guest can change its moments. The clean RuAl parts more easily within itself, so this isn't where the joint would break, and its own atoms may also gain by staying on the other face.", "r²SCAN": 0.09, "PBEsol": 0.02, "RPBE": 0.02}, {"member": "coincidence interface of RuAl(110) with Ta-terminated WC-type TaN(0001)", "note": "A form on the faces that relaxed about 0.8 eV lower isn't counted, since in it the guest has sunk into the other material, or displaced one of its atoms. In r²SCAN, on the faces, the cell without the guest is magnetic, which may be an artefact. The clean RuAl parts more easily within itself, so this isn't where the joint would break, and its own atoms may also gain by staying on the other face.", "r²SCAN": -0.49, "PBEsol": -0.02, "RPBE": -0.41}]}]}